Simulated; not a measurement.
{"formula": "BiMgRuO6", "space_group": "P-31c", "property": "band gap", "method": {"name": "HSE06, without phonons or spin–orbit coupling", "program": "dft", "known_error": "In our one test on a magnet of a 4d or 5d metal HSE06's gap was about 2 eV wider than the measured one, and in 44 magnetic insulators of 3d metals it missed by 0.7 eV on average."}, "notes": ["Whether the gap is direct is judged in the zone of the magnetic cell, which is twice as large as the crystal's primitive cell and folds its bands.", "Spin–orbit coupling, which is left out, may change this gap.", "The remaining notes are on the crystal's structure and ground state.", "The magnetic orders were compared without spin–orbit coupling, which is strong on Ru, and can change which is lowest.", "r²SCAN can choose the wrong magnetic order, or give one to a crystal that really has none."], "caution": "Some of these results are doubtful; see the notes after them.", "structure": {"cell": {"a": 5.284, "c": 8.852}, "sites": [["Bi", "2c", "1/3", "2/3", 0.25], ["Mg", "2b", 0, 0, 0], ["Ru", "2d", "2/3", "1/3", 0.25], ["O", "12i", 0.0273, 0.3596, 0.629]], "relaxed_in": "r²SCAN", "starting_structure": "a calculated one from the Alexandria database"}, "values": {"band_gap_eV": 1.81, "gap_type": "indirect, but nearly direct", "least_direct_gap_eV": 1.82, "band_gap_with_spin_orbit_eV": null}, "ground_state": {"method": "r²SCAN", "program": "dft", "energy_above_hull_meV_per_atom": 80, "band_gap_eV": 0.57, "band_gap_with_spin_orbit_eV": 0.58, "magnetic_order": "antiferromagnetic", "kind_of_order_is_decided_in_this_method": false}, "notes_on_the_results": {"notes": ["HSE06 can hold up moments and open a false gap in a compound of a 4d or 5d metal that is really a metal, as many ruthenates and molybdates are.", "HSE06 with spin–orbit coupling isn't set up here for magnets. The change that the coupling makes in r²SCAN would leave a gap of 1.82 eV, but what it does to this partly filled shell there needn't hold in HSE06.", "The remaining notes are on the crystal's structure and ground state.", "The magnetic order is undecided, since the states that were compared may fill their orbitals differently.", "The ground state's band edges weren't searched for again with spin–orbit coupling, so its gap with that may be too wide."]}, "run_times": {"this_property": ["HSE06 single point with band energies (36 atoms, 16 k-points, bands at 8 k-points, spin-polarised): 1.8 min on 16 vCPUs (Intel Xeon)."]}}